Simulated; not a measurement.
{"material": "amorphous SiO₂/largely crystalline HfO₂ with an oxide layer of 50% Lu and 50% P", "family": "dipole layers between amorphous silica and largely crystalline hafnia", "design": {"dopant": "P", "codopant": "Lu", "share": 50}, "added_cations_1e14_per_cm2": {"Lu": 3.63, "P": 3.63}, "method": "Learned potentials made this structure. NEP89 quenched the two films, and PET-MAD relaxed them, and then, with every mass set to 25 u, melted the middle of the stack at 5000 K, held it at 3200 K for 4.5 ps, cooled it to 1400 K in 9 ps and then to 100 K, and relaxed it. r²SCAN at 500 eV (PAW, Γ point, dipole correction) then relaxed it for up to 12 steps, towards 0.12 eV/Å. Atoms tagged 0 stayed where the potentials put them, and those tagged 2 moved as one body. The undoped stacks' and crystalline oxides' values were calculated beforehand in the DFT code, with the same PAW files. A threshold shift is the vacuum step of a blank, which is the same stack with a layer of HfO₂, less this stack's. In trials with P alone, no chain of bonds joined the silica to the hafnia in 3 of 16 cells. The shift of such a cell is that of two separate faces with the oxide between them, and not of a bonded gate stack.", "check_against_measurements": "This method missed its check: for six elements, differences between mean shifts were 0.32 V off, where 0.25 was allowed and predicting no change gives 0.44. That supports a large change's direction, and not its size. The other quantities are unchecked. No measured shift was compared for Lu. No measured shift was compared for P.", "limits": "There is no silicon channel, gate metal or fixed charge, and the layer was put at the interface by hand. The potentials have no explicit long-range electrostatics. PET-MAD's energies favour large dipoles more than r²SCAN's do, so it probably exaggerates differences between layers. The slab's free faces can set its gap. The melt's height is fixed by an assumed volume for each oxide, which the added thickness mostly repeats.", "note": "This is one small glass. Its step scatters from glass to glass by 0.6 to 1.2 V, depending on the layer, so only the mean of many is a prediction. A state's shares are as the DFT code divides it among the atoms, and another division would give other shares.", "zero_of_the_shifts": "The blank only adds HfO₂ to HfO₂, which should shift nothing, yet its vacuum step lies 0.26 ± 0.05 V from that of the stack with no layer, for an unknown cause. So the zero of these shifts is unsure by about that much, and those from the blank were mostly more negative than the measured ones.", "threshold_shift_of_all_cells_V": {"mean": -0.295, "standard_error": 0.094, "cells": 126, "mean_from_the_stack_with_no_layer": -0.034}, "r2SCAN": {"vacuum_step_hafnia_less_silica_eV": -2.158, "slab_gap_eV": 3.321, "highest_filled_state_shares": {"O": 0.92, "Si": 0.04, "Hf": 0.0, "Lu": 0.05, "P": 0.0}, "lowest_empty_state_shares": {"O": 0.41, "Si": 0.0, "Hf": 0.59, "Lu": 0.0, "P": 0.0}, "threshold_shift_V": 0.776, "largest_force_left_eV_per_angstrom": 0.081, "dopants": {"Lu": {"effective_coordination_number": 5.16, "oxygen_bond_angstrom": 2.184, "share_of_its_oxygens_on_Si": 0.44, "share_of_its_oxygens_on_Hf": 0.28}, "P": {"effective_coordination_number": 3.95, "oxygen_bond_angstrom": 1.537, "share_of_its_oxygens_on_Si": 0.19, "share_of_its_oxygens_on_Hf": 0.5}}, "Si_O_Si_bridges": 42, "oxygens_on_one_Si": 12, "O_O_bonds": 0}, "structure_from_the_learned_potentials": {"cell_angstrom": [10.5, 10.5, 30.0], "elements": "O O O O O O O O Si O Si O O O Si O Si O O Si O Si O O Si Si Si O O O Si O O O Si O Si O O O Si O O O O O O O O Si Si Si Si O Si O O O O Si O O Si O Si O Si O O O Si Si Hf O O Hf Hf O O O O Hf O O O O O Hf O Hf O O O O Hf O O Hf O Hf O Hf O O O O O O Hf O O O O Hf Hf Hf O Hf O O Hf O O O Hf O Hf O O O Hf Hf O O Hf O Hf O O O Hf O Hf O O O Lu O Lu Lu O P O O O O O O P O O O O P O Lu O P", "tags": "001010101101101100101000000111100101010101101000101000101111001110101011212122221212212111121121211212122211222212112122112122122122112111121211111111111111111111111111", "positions_angstrom": [[5.346, 7.885, 5.702], [6.791, 5.822, 6.103], [6.687, 0.239, 10.554], [0.037, 2.566, 6.918], [7.675, 2.962, 11.671], [3.437, 4.273, 8.337], [5.343, 4.186, 11.586], [1.665, 0.792, 5.95], [4.438, 0.309, 13.17], [8.932, 0.742, 12.661], [1.586, 2.216, 6.712], [7.294, 5.06, 10.134], [2.806, 0.432, 13.302], [2.336, 8.826, 7.448], [8.066, 0.328, 9.685], [1.63, 3.442, 9.99], [7.77, 0.373, 6.55], [4.191, 5.452, 6.078], [8.999, 1.585, 10.106], [1.474, 7.513, 7.925], [5.064, 1.678, 12.555], [8.383, 5.905, 6.372], [7.542, 0.557, 8.146], [5.347, 9.317, 7.898], [9.937, 8.491, 6.162], [5.214, 8.133, 9.013], [2.143, 9.734, 6.087], [8.626, 3.059, 14.098], [4.94, 9.616, 12.165], [3.846, 8.39, 9.76], [9.028, 9.598, 12.1], [5.153, 6.782, 8.098], [8.458, 3.424, 8.237], [4.015, 2.397, 10.197], [2.932, 2.97, 9.152], [5.087, 0.055, 14.646], [5.375, 6.476, 6.5], [7.519, 9.025, 12.428], [8.534, 5.994, 7.997], [2.886, 7.245, 11.943], [9.028, 3.075, 6.739], [6.675, 2.945, 18.727], [9.834, 4.712, 10.063], [8.937, 9.77, 6.251], [1.817, 9.376, 11.213], [9.098, 7.178, 5.625], [3.725, 9.862, 5.646], [1.899, 6.135, 7.145], [8.992, 9.64, 10.422], [8.52, 4.809, 9.107], [6.328, 9.363, 11.37], [2.922, 4.879, 6.906], [5.168, 9.394, 6.27], [10.449, 7.977, 7.616], [8.994, 2.054, 11.661], [0.84, 8.941, 5.383], [6.298, 8.195, 10.216], [10.463, 2.773, 11.884], [3.643, 8.351, 14.598], [0.538, 4.107, 10.958], [6.382, 10.398, 5.837], [2.355, 1.893, 8.098], [2.506, 8.096, 10.591], [3.152, 3.425, 12.557], [4.588, 9.246, 15.488], [8.192, 1.866, 6.042], [4.404, 2.877, 11.706], [2.261, 3.598, 6.114], [1.612, 7.244, 9.506], [8.988, 4.465, 5.887], [8.204, 4.626, 14.168], [6.941, 4.385, 11.561], [3.841, 2.491, 24.192], [9.456, 6.27, 19.521], [2.552, 4.244, 24.562], [2.665, 9.672, 20.531], [1.175, 4.243, 23.092], [0.053, 9.493, 22.796], [7.833, 5.986, 22.602], [7.828, 9.488, 22.601], [1.079, 2.526, 18.95], [3.838, 9.491, 24.193], [0.327, 1.674, 14.984], [5.306, 5.992, 22.794], [4.992, 7.741, 24.613], [6.427, 4.32, 20.949], [2.579, 9.491, 22.61], [7.746, 5.919, 20.397], [4.712, 3.899, 17.065], [5.217, 4.492, 18.991], [1.96, 10.391, 18.553], [7.797, 7.74, 24.554], [6.605, 0.668, 20.957], [1.43, 4.282, 20.966], [1.175, 7.744, 23.094], [8.936, 3.966, 20.386], [2.547, 0.741, 24.564], [2.526, 2.317, 20.512], [1.177, 0.584, 20.903], [3.843, 5.991, 24.19], [9.647, 9.26, 19.299], [6.426, 4.242, 23.087], [1.124, 5.035, 12.071], [10.238, 7.744, 24.617], [4.994, 4.242, 24.615], [2.549, 7.744, 24.565], [4.398, 6.153, 19.708], [7.944, 10.077, 15.844], [9.086, 9.491, 24.185], [2.583, 5.995, 22.609], [0.056, 2.493, 22.796], [5.302, 9.493, 22.797], [3.824, 3.587, 19.995], [9.088, 2.492, 24.186], [0.861, 2.81, 16.653], [10.476, 0.596, 19.015], [4.989, 0.742, 24.617], [8.837, 1.312, 15.216], [7.796, 0.744, 24.55], [10.236, 0.742, 24.614], [0.092, 4.494, 19.387], [9.821, 3.939, 17.539], [7.799, 4.244, 24.563], [1.336, 6.021, 18.94], [6.419, 0.743, 23.085], [7.83, 2.5, 22.602], [7.765, 9.661, 20.184], [0.058, 5.994, 22.801], [10.24, 4.24, 24.616], [3.766, 0.771, 20.565], [1.173, 0.743, 23.092], [9.088, 5.99, 24.188], [10.101, 1.167, 17.185], [6.995, 5.496, 18.556], [6.422, 7.743, 23.084], [1.753, 7.816, 20.997], [2.607, 6.079, 20.431], [1.299, 6.64, 14.235], [7.739, 2.252, 16.437], [2.581, 2.489, 22.61], [7.806, 3.997, 17.262], [5.303, 2.493, 22.796], [7.484, 2.487, 20.473], [8.886, 1.109, 20.032], [10.406, 6.234, 16.272], [2.284, 4.259, 17.224], [2.847, 5.55, 13.132], [3.628, 4.935, 15.073], [1.826, 8.768, 13.236], [1.67, 2.257, 13.518], [3.665, 9.841, 16.776], [7.333, 9.099, 16.865], [8.266, 7.935, 17.073], [2.835, 2.593, 15.636], [10.199, 8.995, 12.96], [7.041, 9.74, 18.266], [7.498, 4.936, 15.58], [9.51, 5.63, 14.02], [2.65, 9.219, 17.748], [3.39, 8.542, 18.917], [0.807, 4.248, 14.987], [5.943, 8.647, 16.26], [7.324, 5.171, 12.908], [0.278, 5.725, 14.913], [7.074, 7.817, 20.77], [10.241, 7.504, 17.942], [1.556, 8.436, 17.088], [3.421, 3.972, 16.21]]}, "structure_after_r2SCAN": {"cell_angstrom": [10.5, 10.5, 30.0], "elements": "O O O O O O O O Si O Si O O O Si O Si O O Si O Si O O Si Si Si O O O Si O O O Si O Si O O O Si O O O O O O O O Si Si Si Si O Si O O O O Si O O Si O Si O Si O O O Si Si Hf O O Hf Hf O O O O Hf O O O O O Hf O Hf O O O O Hf O O Hf O Hf O Hf O O O O O O Hf O O O O Hf Hf Hf O Hf O O Hf O O O Hf O Hf O O O Hf Hf O O Hf O Hf O O O Hf O Hf O O O Lu O Lu Lu O P O O O O O O P O O O O P O Lu O P", "tags": "001010101101101100101000000111100101010101101000101000101111001110101011212122221212212111121121211212122211222212112122112122122122112111121211111111111111111111111111", "positions_angstrom": [[5.346, 7.885, 5.702], [6.791, 5.822, 6.103], [6.602, 0.285, 10.529], [0.037, 2.566, 6.918], [7.58, 3.08, 11.684], [3.437, 4.273, 8.337], [5.235, 4.281, 11.528], [1.665, 0.792, 5.95], [4.355, 0.4, 13.108], [8.748, 0.893, 12.699], [1.586, 2.216, 6.712], [7.239, 5.082, 10.052], [2.718, 0.518, 13.21], [2.336, 8.826, 7.448], [8.003, 0.387, 9.699], [1.622, 3.454, 9.997], [7.77, 0.373, 6.55], [4.191, 5.452, 6.078], [8.894, 1.671, 10.121], [1.474, 7.513, 7.925], [5.018, 1.77, 12.549], [8.383, 5.905, 6.372], [7.542, 0.557, 8.146], [5.347, 9.317, 7.898], [9.937, 8.491, 6.162], [5.214, 8.133, 9.013], [2.143, 9.734, 6.087], [8.487, 3.349, 14.096], [4.856, 9.686, 12.143], [3.838, 8.412, 9.746], [8.912, 9.74, 12.154], [5.153, 6.782, 8.098], [8.458, 3.424, 8.237], [3.987, 2.4, 10.216], [2.932, 2.97, 9.152], [4.935, 0.202, 14.611], [5.375, 6.476, 6.5], [7.423, 9.128, 12.461], [8.534, 5.994, 7.997], [2.859, 7.325, 11.926], [9.028, 3.075, 6.739], [6.286, 3.192, 18.629], [9.809, 4.733, 10.066], [8.937, 9.77, 6.251], [1.731, 9.4, 11.123], [9.098, 7.178, 5.625], [3.725, 9.862, 5.646], [1.899, 6.135, 7.145], [8.934, 9.744, 10.484], [8.52, 4.809, 9.107], [6.253, 9.418, 11.362], [2.922, 4.879, 6.906], [5.168, 9.394, 6.27], [10.449, 7.977, 7.616], [8.887, 2.165, 11.657], [0.84, 8.941, 5.383], [6.276, 8.22, 10.238], [10.387, 2.817, 11.876], [3.437, 8.515, 14.594], [0.509, 4.115, 10.942], [6.382, 10.398, 5.837], [2.355, 1.893, 8.098], [2.485, 8.132, 10.553], [3.07, 3.48, 12.558], [4.349, 9.45, 15.464], [8.192, 1.866, 6.042], [4.333, 2.956, 11.705], [2.261, 3.598, 6.114], [1.617, 7.225, 9.499], [8.988, 4.465, 5.887], [8.018, 4.9, 14.083], [6.833, 4.488, 11.487], [3.416, 2.78, 24.047], [9.055, 6.566, 19.39], [2.128, 4.533, 24.417], [2.293, 9.978, 20.394], [0.751, 4.531, 22.948], [-0.371, 9.782, 22.651], [7.409, 6.275, 22.457], [7.403, 9.776, 22.456], [0.675, 2.82, 18.824], [3.413, 9.78, 24.048], [0.094, 1.894, 14.932], [4.882, 6.28, 22.65], [4.567, 8.03, 24.468], [5.985, 4.601, 20.809], [2.155, 9.78, 22.465], [7.335, 6.209, 20.232], [4.438, 4.008, 17.027], [4.822, 4.766, 18.929], [1.597, 10.72, 18.39], [7.373, 8.028, 24.409], [6.221, 0.94, 20.821], [0.927, 4.549, 20.851], [0.75, 8.033, 22.949], [8.502, 4.283, 20.294], [2.122, 1.03, 24.419], [2.113, 2.65, 20.372], [0.788, 0.89, 20.763], [3.419, 6.28, 24.045], [9.328, 9.55, 19.209], [6.002, 4.531, 22.942], [1.026, 5.085, 12.053], [9.814, 8.032, 24.472], [4.569, 4.53, 24.47], [2.125, 8.033, 24.421], [4.015, 6.49, 19.495], [7.661, 10.284, 15.761], [8.662, 9.78, 24.04], [2.159, 6.284, 22.464], [-0.369, 2.782, 22.651], [4.878, 9.782, 22.652], [3.307, 4.11, 20.023], [8.664, 2.781, 24.041], [0.508, 3.112, 16.542], [10.095, 0.891, 18.885], [4.565, 1.031, 24.472], [8.556, 1.546, 15.153], [7.372, 1.032, 24.405], [9.812, 1.031, 24.469], [-0.364, 4.779, 19.259], [9.383, 4.195, 17.408], [7.375, 4.533, 24.418], [0.955, 6.254, 18.808], [5.995, 1.032, 22.94], [7.405, 2.789, 22.457], [7.423, 9.945, 20.084], [-0.366, 6.283, 22.656], [9.816, 4.529, 24.471], [3.356, 1.123, 20.417], [0.748, 1.031, 22.947], [8.663, 6.279, 24.043], [9.658, 1.48, 17.071], [6.572, 5.747, 18.426], [5.998, 8.031, 22.939], [1.404, 8.092, 20.834], [2.25, 6.292, 20.276], [1.144, 6.817, 14.14], [7.3, 2.48, 16.248], [2.157, 2.778, 22.465], [7.364, 4.205, 17.087], [4.879, 2.782, 22.652], [7.102, 2.756, 20.343], [8.525, 1.403, 19.931], [10.182, 6.558, 16.175], [2.029, 4.428, 17.176], [2.718, 5.638, 13.093], [3.417, 5.101, 15.063], [1.72, 8.879, 13.168], [1.572, 2.292, 13.508], [3.367, 10.159, 16.647], [7.051, 9.334, 16.801], [7.977, 8.172, 17.041], [2.562, 2.768, 15.569], [10.109, 9.22, 13.03], [6.754, 10.032, 18.171], [7.213, 5.231, 15.437], [9.306, 5.928, 13.936], [2.337, 9.557, 17.615], [3.081, 8.916, 18.797], [0.538, 4.518, 14.972], [5.655, 8.835, 16.273], [7.184, 5.375, 12.772], [0.064, 5.998, 14.841], [6.687, 8.108, 20.641], [9.964, 7.793, 17.865], [1.265, 8.739, 16.965], [3.158, 4.118, 16.165]]}, "run_times": ["melt and quench of 2 cells with the learned potential PET-MAD, 64 runs (168 atoms): 2,691 to 5,800 s each on 4 vCPUs (AMD EPYC, Intel Xeon).", "r²SCAN relaxation, 128 runs (168 atoms): 142 to 1,393 s each on 16 vCPUs (AMD EPYC, Intel Xeon).", "HSE06 single point, 4 runs (168 atoms): 432 to 876 s each on 16 vCPUs (AMD EPYC, Intel Xeon)."]}